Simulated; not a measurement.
{"formula": "RbMg4Sb3", "space_group": "P4/mmm", "property": "lattice thermal conductivity", "of": {"temperature_K": 300}, "method": {"name": "the phonons' Boltzmann equation with three-phonon, four-phonon and isotope scattering, and wave-like tunnelling between branches, on forces from r²SCAN+rVV10", "program": "The DFT code, phono3py 4.13 and FourPhonon 1.3, with our own scripts for the force constants", "known_error": "In our test of r²SCAN near 300 K on 44 crystals that are bonded in three dimensions, it lay typically 13% above single crystals' measured values and 50% above polycrystals', and one in ten was off by a factor of 2."}, "notes": ["The crystal is taken as perfectly ordered, and any mixing of its elements on one kind of site, as in a solid solution, would usually lower the conductivity, and greatly if their masses differ widely.", "The conductivity is a mean over directions, for the perfect lattice as it is at 0 K, whether or not that survives to this temperature.", "The force constants were fitted to the forces in 90 randomly displaced supercells, with Born charges found by perturbation theory with r²SCAN.", "The strongest bonds set the cubic forces' share, which says little of a loosely held atom.", "The carriers' medians are weighted by the heat that each mode carries, and that of the free path needn't be the product of the other two. These medians follow whichever modes still carry the heat, so more scattering can raise them.", "The carriers' speed along a direction is only its part that way, and the figures that name no direction are of the mean.", "Branches are counted from the lowest at each wavevector.", "The phonons' mesh has 1,125 wavevectors, and a listed mode's share of the heat is that of all its equivalent wavevectors together. The modes nearest Γ also stand for the longer waves that the mesh misses, so their shares, and those of the lowest frequencies, depend on the mesh. The four-phonon rates are sampled at random, so the lifetime and share of a mode that is scattered mostly that way can be far off.", "Tunnelling between branches is in the conductivity, and is left out of the shares of the heat and of the medians.", "An element's sites are numbered in the order in which the structure lists them.", "Wavevectors q are in the reciprocal axes of the conventional cell.", "The values leave out spin–orbit coupling.", "The remaining notes are on the crystal's structure and ground state.", "Without spin–orbit coupling, a narrow gap in r²SCAN+rVV10 of a compound of Sb, Te, Hg or Tl can be too wide as well as too narrow."], "structure": {"cell": {"a": 4.693, "c": 11.161}, "sites": [["Rb", "1a", 0, 0, 0], ["Mg", "4i", 0, 0.5, 0.3368], ["Sb", "1b", 0, 0, 0.5], ["Sb", "2h", 0.5, 0.5, 0.1981]], "relaxed_in": "r²SCAN+rVV10", "starting_structure": "a calculated one, made by putting other elements into a structure from the Materials Project or the Crystallography Open Database and relaxing it with the learned potential PET-OMat"}, "values": {"conductivity_W_per_m_K": 1.9, "conductivity_by_axis_W_per_m_K": {"a": 2.5, "b": 2.5, "c": 0.61}, "isotopically_pure_conductivity_W_per_m_K": 2.0, "conductivity_in_100_nm_grains_W_per_m_K": 1.5, "conductivity_by_axis_within_one_100_nm_grain_W_per_m_K": {"a": 2.0, "b": 2.0, "c": 0.39}, "frequency_below_which_heat_is_carried_in_100_nm_grains_cm-1": {"50%": 63, "90%": 237}, "percent_of_heat_by_the_lowest_three_branches_in_100_nm_grains": 38, "lattice_thermal_diffusivity_mm2_per_s": 1.5, "isochoric_heat_capacity_MJ_per_m3_K": 1.28, "heat_carriers": {"median_free_path_nm": 9.8, "median_speed_km_per_s": 1.7, "median_lifetime_ps": 6.8, "percent_of_heat_capacity_that_carries_half_the_heat": 3.5}, "heat_carriers_along_the_best_direction": {"median_speed_km_per_s": 1.4, "median_lifetime_ps": 6.0, "percent_of_heat_capacity_that_carries_half_the_heat": 3.1}, "heat_carriers_along_the_worst_direction": {"median_speed_km_per_s": 1.4, "median_lifetime_ps": 30, "percent_of_heat_capacity_that_carries_half_the_heat": 0.11}, "frequency_below_which_heat_is_carried_cm-1": {"50%": 48, "90%": 227}, "percent_of_heat_by_frequency_cm-1": {"0 to 25": 26, "25 to 50": 26, "50 to 75": 17, "75 to 100": 6, "100 to 125": 3, "125 to 150": 0, "150 to 175": 2, "175 to 200": 3, "200 to 225": 5, "225 to 250": 6, "over 250": 5}, "percent_of_heat_by_branch": {"1": 11, "2": 25, "3": 14, "4": 6, "5": 5, "6": 5, "7 to 24": 35}, "modes_that_carry_the_most_heat": [{"branch": 2, "at": "q = (1/15, 0, 1/5)", "equivalent_wavevectors": 8, "frequency_cm-1": 17, "speed_km_per_s": 2.1, "lifetime_ps": 110, "percent_of_heat": 5.2}, {"branch": 3, "at": "q = (1/15, 0, 0)", "equivalent_wavevectors": 4, "frequency_cm-1": 20, "speed_km_per_s": 4.0, "lifetime_ps": 55, "percent_of_heat": 4.8}, {"branch": 2, "at": "q = (1/15, 1/15, 0)", "equivalent_wavevectors": 4, "frequency_cm-1": 18, "speed_km_per_s": 2.5, "lifetime_ps": 140, "percent_of_heat": 4.4}, {"branch": 2, "at": "q = (1/15, 0, 0)", "equivalent_wavevectors": 4, "frequency_cm-1": 11, "speed_km_per_s": 2.2, "lifetime_ps": 81, "percent_of_heat": 2.2}, {"branch": 2, "at": "q = (2/15, 1/15, 1/5)", "equivalent_wavevectors": 16, "frequency_cm-1": 27, "speed_km_per_s": 2.2, "lifetime_ps": 20, "percent_of_heat": 1.6}, {"branch": 3, "at": "q = (1/15, 1/15, 0)", "equivalent_wavevectors": 4, "frequency_cm-1": 26, "speed_km_per_s": 3.6, "lifetime_ps": 22, "percent_of_heat": 1.4}, {"branch": 1, "at": "q = (1/15, 1/15, 1/5)", "equivalent_wavevectors": 8, "frequency_cm-1": 18, "speed_km_per_s": 1.9, "lifetime_ps": 34, "percent_of_heat": 1.3}, {"branch": 3, "at": "q = (1/15, 0, 1/5)", "equivalent_wavevectors": 8, "frequency_cm-1": 23, "speed_km_per_s": 3.1, "lifetime_ps": 12, "percent_of_heat": 1.3}], "heat_capacity_weighted_anharmonic_linewidth_percent_of_frequency": 2.1, "cubic_forces_at_classical_thermal_displacements_percent_of_harmonic": 22, "four_phonon_percent_of_heat_carrying_phonons_scattering": 18, "tunnelling_percent_of_conductivity": 4}, "ground_state": {"method": "r²SCAN+rVV10", "program": "dft", "energy_above_hull_meV_per_atom": 0, "magnetic_order": "none"}, "notes_on_the_results": {"notes": ["The conductivity would be 31% higher without four-phonon scattering, and 2% lower in the relaxation-time approximation.", "Our own correction for the longest sound waves, which phono3py's mesh samples poorly, gives 8% of the conductivity.", "The grains' walls are taken to scatter every phonon. The conductivity in grains includes 0.08 W/(m K) of tunnelling, which was calculated again with the walls' scattering added to the modes' widths. The values by axis within one grain include tunnelling.", "Tunnelling isn't calculated again for the mean values without four-phonon scattering and with one isotope of each element, but is held at 0.08 W/(m K).", "By the fitted force constants, the lowest optical mode at Γ is 45 cm⁻¹, moving the atoms mostly perpendicular to c, with 83% of its kinetic energy on Rb and 13% on Sb; and the lowest mode of the waves that double the cell, at Z, is 15 cm⁻¹, moving the atoms mostly perpendicular to c, with 79% of its kinetic energy on Sb (50% on Sb2 and 29% on Sb1) and 21% on Mg. Under 40 cm⁻¹ the fit can be off by tens of cm⁻¹, and can hide a weak instability. A mode can be low because its atoms are heavy, so these shares needn't show which atom is held most loosely.", "A separate calculation of its harmonic spectrum, by frozen waves, found no imaginary mode at its own wavevectors."]}, "run_times": {"this_property": ["Drawing of randomly displaced supercells: 1 s on 4 vCPUs (Intel Xeon).", "r²SCAN+rVV10 single point, 94 runs: from 4 s (24 atoms, 12 k-points) to 44 s (40 atoms, 18 k-points) on 16 vCPUs, summing to 17 min.", "r²SCAN DFPT permittivity and Born charges with their ground state (8 atoms, 100 k-points, further k-points of its own for the field's response): 24 s on 16 vCPUs (AMD EPYC).", "phono3py and FourPhonon, phonon Boltzmann transport with three-phonon scattering and randomly sampled four-phonon processes, after a fit of force constants to given forces (8 atoms, 1,125 three-phonon q-points): 2.3 min on 16 vCPUs (AMD EPYC).", "Together these used 5.3 vCPU-hours."]}}